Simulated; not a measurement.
{"formula": "NiAl2Cl8", "space_group": "C2/c", "property": "orbital make-up of the electronic states", "method": {"name": "r²SCAN+U+rVV10 (U = 2.4 eV on Ni), with Löwdin's projections of the states", "program": "our DFT code", "known_error": "In our tests on eleven compounds of Cr to Ni, VASP's U, which acts on other orbitals than our DFT code's, gave the d states 1 to 9 points more of the valence edge, in one made the lowest empty state another band's, and moved the d states' centre up by up to 0.4 eV and the anion's p down by up to 0.6 in the five where those were compared, while another choice of orbitals often changes a share by 10 to 60% of itself."}, "notes": ["Our DFT code projects the states on free atoms' orbitals, made orthogonal by Löwdin's method, and our own script averages over energy, so counts and shares are approximate.", "A shell's centre is the mean energy of the middle 80% of its filled states, over all its element's atoms, and its marks are the means around their 10% and 90% points. Its count includes its share of the bonds, so a formally empty shell has one too.", "Energies are from the valence-band top, and states are counted down to −12 eV, or −17 for Al 3p and Cl 3p. A shell may have gaps between its marks, so its centre is a mean and needn't be a level. Weight in a distant band can pull a mark far out, and the centre too.", "The U lowers the filled states of the shell that it acts on and raises the empty ones, so these figures depend on its size.", "The shares of the highest filled and the lowest empty state are means over any states that are degenerate with them. Those within 0.3 eV can differ, since a flatter band nearby can outweigh that state.", "The rest of the states lies in shells that aren't named, such as most elements' outer s, or in no orbital, as between the atoms. Most metals' empty p shells aren't projected on, so their neighbours' counts and shares take in part of that weight.", "The remaining notes are on the crystal's structure and ground state.", "In our tests on five chlorides and bromides, the gap in r²SCAN with a U was up to 1.5 eV too narrow.", "r²SCAN+U+rVV10 can choose the wrong magnetic order, or give one to a crystal that really has none."], "caution": "The crystal's structure or ground state is in some doubt; see the notes after the results.", "structure": {"cell": {"a": 16.759, "b": 7.471, "c": 11.476, "beta": 131.48}, "sites": [["Ni", "4e", 0, -0.0048, 0.25], ["Al", "8f", 0.0874, 0.251, 0.5342], ["Cl", "8f", 0.0721, 0.2248, 0.1924], ["Cl", "8f", 0.0861, 0.2424, 0.7218], ["Cl", "8f", 0.1561, 0.0112, 0.5229], ["Cl", "8f", 0.1628, 0.4877, 0.5546]], "relaxed_in": "r²SCAN+U+rVV10 (U = 2.4 eV on Ni)", "starting_structure": "a calculated one from the Materials Project"}, "values": {"filled_shells": {"Ni 3d": {"electrons_per_atom": 8.3, "centre_eV": -3.08, "lower_mark_eV": -5.0, "upper_mark_eV": -1.3}, "Al 3p": {"electrons_per_atom": 1.5, "centre_eV": null, "lower_mark_eV": null, "upper_mark_eV": -1.7}, "Cl 3p": {"electrons_per_atom": 5.5, "centre_eV": -1.73, "lower_mark_eV": -4.0, "upper_mark_eV": -0.3}}, "shares_within_0.3_eV_of_the_valence_band_top_percent": {"Cl 3p": 95, "Ni 3d": 3, "Al 3p": 1, "the rest": 1}, "shares_within_0.3_eV_of_the_conduction_band_bottom_percent": {"Ni 3d": 81, "Cl 3p": 15, "Al 3p": 1, "the rest": 2}, "shares_of_the_highest_filled_state_percent": {"Cl 3p": 93, "Ni 3d": 6, "the rest": 1}, "shares_of_the_lowest_empty_state_percent": {"Ni 3d": 82, "Cl 3p": 14, "Al 3p": 1, "the rest": 3}}, "ground_state": {"method": "r²SCAN+U+rVV10", "program": "our DFT code", "energy_above_hull_meV_per_atom": 33, "magnetic_order": "antiferromagnetic", "kind_of_order_is_decided_in_this_method": false}, "notes_on_the_results": {"notes": ["Part of Al 3p lies far down, among the s bands, which pull its lower mark down to −14.4 eV, and can pull its centre too, which comes out at −7.57 eV, so neither is given as a value.", "The remaining notes are on the crystal's structure and ground state.", "Learned potentials relaxed some other structures of this formula and put them higher, and DFT didn't calculate them, so one may still be lower.", "The magnetic order is undecided, since the lowest states are too close to rank with confidence."]}, "run_times": {"this_property": ["Our DFT code, r²SCAN+U+rVV10 single point with density of states (22 atoms, 4×4×4 k-mesh, 9×9×9 k-mesh for the density of states, spin-polarised): 10 min on 16 vCPUs (AMD EPYC)."]}}